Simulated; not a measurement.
{"formula": "Ba2ZnSbP", "space_group": "P2_1/m", "property": "spin–orbit splittings at the band edges", "method": {"name": "r²SCAN with spin–orbit coupling", "program": "dft", "known_error": "In our tests on 11 semiconductors with no atom heavier than tellurium, r²SCAN's split-off energies were typically 5% under the measured ones (in Carrier and Wei, arXiv:cond-mat/0403409), while its gaps are usually too narrow, and its spin splittings have had only one test against measurement (Sakano et al., arXiv:1205.3005)."}, "notes": ["The bands, and so the gap, were made self-consistent with spin–orbit coupling, with no atom moved.", "The crystal has an inversion, which with time reversal keeps every level twofold, so no band's spins are split.", "Coordinates of k are in the reciprocal axes of the conventional cell.", "The remaining notes are on the crystal's structure and ground state.", "Without spin–orbit coupling, a narrow gap in r²SCAN+rVV10 of a compound of Sb, Te, Hg or Tl can be too wide as well as too narrow."], "values": {"r²SCAN_gap_without_the_coupling_eV": 0.66, "r²SCAN_gap_with_the_coupling_eV": 0.64, "valence_top_at": "Γ", "conduction_bottom_at": "near k = (0.3, 0.48, −0.21)", "valence_spin_splitting_meV": 0, "valence_spin_splitting_coefficient_α_eV_Å": 0, "conduction_spin_splitting_meV": 0, "conduction_spin_splitting_coefficient_α_eV_Å": 0}, "structure": {"cell": {"a": 7.73, "b": 4.583, "c": 9.902, "beta": 106.8}, "sites": [["Ba", "2e", 0.1944, 0.25, 0.396], ["Ba", "2e", 0.2333, 0.25, 0.9665], ["Zn", "2e", 0.5196, 0.25, 0.7391], ["Sb", "2e", 0.6732, 0.25, 0.3034], ["P", "2e", 0.8245, 0.25, 0.8259]], "relaxed_in": "r²SCAN+rVV10", "starting_structure": "a calculated one from the Alexandria database"}, "ground_state": {"method": "r²SCAN+rVV10", "program": "dft", "energy_above_hull_meV_per_atom": 8, "magnetic_order": "none"}, "notes_on_the_results": {"notes": ["Without the coupling, neither edge is a threefold level that lies clear of the other bands, so no split-off energy is given."]}, "run_times": {"this_property": ["r²SCAN single point, 2 runs (10 atoms): 10 s (32 k-points) and 22 s (120 k-points) on 4 vCPUs (AMD EPYC).", "r²SCAN single point with band energies (10 atoms, 72 k-points, bands at 119 k-points): 21 s on 16 vCPUs (AMD EPYC).", "r²SCAN single point with band energies, 2 runs (10 atoms, 72 k-points): 18 s (bands at 20 k-points) and 21 s (bands at 15 k-points) on 4 vCPUs (AMD EPYC).", "r²SCAN+SOC single point with band energies (10 atoms, 50 k-points, with a search for the band edges over many further k-points): 18 s on 16 vCPUs (AMD EPYC).", "Together these used 15 vCPU-minutes."]}}